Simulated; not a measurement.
{"formula": "NbPt3", "space_group": "Pmmn", "property": "core-level shift in X-ray photoemission", "of": {"line": "Nb 3d", "reference": "niobium, in space group 229"}, "method": {"name": "r²SCAN without spin–orbit coupling, with a core electron lifted to the Fermi level on one atom in a supercell of 32 atoms, and the valence electrons relaxed (ΔSCF). Our own script subtracts the reference crystal's result", "program": "VASP 6.6.1", "known_error": "In our tests on 43 lines of metals it missed the measured shifts by 0.3 eV on average, and Pd's and Pt's in intermetallics were about 0.6 too high."}, "notes": ["A positive shift is a higher binding energy than the reference's. The initial-state part is from the level's depth in the ground state, and the screening part is positive where the hole is screened less well than in the reference. Satellites, vibrations and surfaces are left out.", "The level's depth is from the crystal's own cell, and the screening part from two runs of the supercell with the same settings, with the hole and without. There the hole's atom is a species of its own, and the others may have softer PAW files.", "The reference was calculated at its measured structure."], "structure": {"origin_choice": 2, "cell": {"a": 4.59, "b": 5.566, "c": 4.899}, "sites": [["Nb", "2a", 0.25, 0.25, 0.1582], ["Pt", "2b", 0.25, 0.75, 0.1592], ["Pt", "4e", 0.25, 0.5001, 0.665]], "relaxed_in": "r²SCAN", "starting_structure": "a calculated one from the Materials Project"}, "values": {"binding_energy_from_the_fermi_level_eV": 204.17, "binding_energy_shift_eV": 1.87, "initial_state_part_eV": 1.93, "screening_part_eV": -0.07, "counted_from": "the Fermi level", "reference_counted_from": "the Fermi level"}, "ground_state": {"method": "r²SCAN", "program": "our DFT code", "energy_above_hull_meV_per_atom": 0, "magnetic_order": "none"}, "run_times": {"this_property": ["VASP, r²SCAN ground state with its core levels, 2 runs: 19 s (1 atom, 23×23×23 k-mesh) and 2.4 min (8 atoms, 720 k-points) on 16 vCPUs (AMD EPYC).", "VASP, r²SCAN ΔSCF core-level binding energy from a ground state and a core-hole run, 2 runs: 7.2 min (27 atoms, 4×4×4 k-mesh) and 14 min (32 atoms, 72 k-points) on 16 vCPUs (AMD EPYC).", "Together these used 6.3 vCPU-hours.", "Its runs, timed or not, include those on its reference."]}}